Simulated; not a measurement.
{"formula": "Li6Zr2O7", "space_group": "C2/c", "property": "lattice thermal conductivity", "of": {"temperature_K": 600}, "method": {"name": "the phonons' Boltzmann equation with three-phonon, four-phonon and isotope scattering, and wave-like tunnelling between branches, on forces from r²SCAN", "program": "The DFT code, phono3py 4.13 and FourPhonon 1.3, with our own scripts for the force constants", "known_error": "In our tests near 300 K, some in PBEsol, crystals that were too anharmonic for this method or had imaginary modes came out at 0.3 to 4 times the measured value."}, "notes": ["An element's sites are numbered in the order in which the structure lists them.", "Wavevectors q are in the reciprocal axes of the conventional cell.", "The remaining notes are on the crystal's structure and ground state.", "The gap in r²SCAN is typically 20 to 30% too narrow, by our tests."], "caution": "Some of these results are doubtful; see the notes after them.", "values": {"conductivity_W_per_m_K": null}, "structure": {"cell": {"a": 10.418, "b": 5.979, "c": 10.198, "beta": 100.21}, "sites": [["Li", "8f", 0.0599, 0.1441, 0.0841], ["Li", "8f", 0.0671, 0.3995, 0.6015], ["Li", "8f", 0.2064, 0.1286, 0.8956], ["Zr", "8f", 0.1834, 0.3791, 0.3645], ["O", "4e", 0, 0.3428, 0.25], ["O", "8f", 0.1214, 0.3772, 0.9785], ["O", "8f", 0.1326, 0.1311, 0.5023], ["O", "8f", 0.2543, 0.1131, 0.2574]], "relaxed_in": "r²SCAN", "starting_structure": "a measured one from the Crystallography Open Database"}, "ground_state": {"method": "r²SCAN", "program": "dft", "energy_above_hull_meV_per_atom": 0, "magnetic_order": "none"}, "notes_on_the_results": {"notes": ["The conductivity isn't settled, since at 600 K the calculated widths of its phonons are on average 20.9% of their frequencies, counting none as over 100%, and we trust this perturbation theory only up to 8%. Without four-phonon scattering, whose calculated rates are unsure once they are so high, the mean width would be 10.1%. The fitted force constants give no imaginary phonon.", "The solution itself came to 1.34 W/(m K), as a mean over directions. That and the figures below may be far off, and count as no values. In our tests, crystals that were too anharmonic mostly came out at 0.4 to 0.9 times their measured conductivities, but CuI at 4 times. The force constants were fitted to the forces in 70 randomly displaced supercells, with Born charges found by perturbation theory with r²SCAN.", "By direction, the solution came to 1.48 W/(m K) along a, 1.36 along b and 1.18 along c.", "The heat capacity is 3.69 MJ/(m³ K). In displacements as large as classical thermal motion's, the cubic forces are 23% of the harmonic ones. The strongest bonds set that figure, which says little of a loosely held atom. Over all the modes, most of which carry little heat, the phonons' widths are on average 20.9% of their frequencies, and would be 10.1% without four-phonon scattering. Four-phonon collisions make 42% of the scattering of those that carry the heat.", "Half of the heat is carried by phonons below 91 cm⁻¹, and nine tenths below 492, in a spectrum that reaches 817. Half is carried by free paths of over 0.68 nm, in modes that hold 1.0% of the heat capacity. Half is carried by phonons that are faster than 3.3 km/s, and half by those that live longer than 0.22 ps. These medians follow whichever modes still carry the heat, so more scattering can raise them.", "By frequency, in steps of 100 cm⁻¹ from zero, the shares of the heat are 55, 17, 6, 6, 6 and 5%, with 4% above 600. By branch, counted from the lowest at each wavevector, the first 6 carry 15, 35, 7, 3, 2 and 2%, and the other 84 together 36%.", "These are the 8 modes with the largest shares of the heat on this mesh of 126 wavevectors, each with its number of equivalent wavevectors, its frequency, speed and lifetime, and their joint share: branch 2 at q = (1/3, 0, 0), ×2, 47 cm⁻¹, 3.9 km/s, 3.1 ps, 7.0%; branch 2 at q = (0, 1/7, 0), ×2, 38 cm⁻¹, 4.6 km/s, 3.1 ps, 6.2%; branch 2 at q = (1/3, 0, −1/3), ×2, 66 cm⁻¹, 4.4 km/s, 1.3 ps, 3.6%; branch 1 at q = (1/3, 0, 0), ×2, 42 cm⁻¹, 3.6 km/s, 1.8 ps, 3.4%; branch 2 at q = (1/3, 1/7, −1/3), ×4, 72 cm⁻¹, 4.1 km/s, 0.68 ps, 2.7%; branch 1 at q = (1/3, 1/7, 0), ×4, 54 cm⁻¹, 3.9 km/s, 0.77 ps, 2.6%; branch 2 at q = (1/3, 1/7, 0), ×4, 60 cm⁻¹, 4.0 km/s, 0.69 ps, 2.5%; branch 3 at q = (1/3, 0, 0), ×2, 82 cm⁻¹, 6.9 km/s, 0.32 ps, 2.2%. The modes nearest Γ also stand for the longer waves that the mesh misses, so their shares, and those of the lowest frequencies, depend on the mesh. The four-phonon rates are sampled at random, so the lifetime and share of a mode that is scattered mostly that way can be far off.", "It would be 22% higher without four-phonon scattering, the same with one isotope of each element, and the same by relaxation times, which treat every collision as resisting the flow. Tunnelling between modes gives 78% of it, or 1.1 W/(m K), which is left out of the shares of the heat above. Our own correction for the longest sound waves, which phono3py's mesh samples poorly, gives 3% of the conductivity. In grains of 100 nm, whose walls scatter every phonon, it is 1.33 W/(m K), or 99% as much. That includes 1.1 W/(m K) of tunnelling, which was calculated again with the walls' scattering added to the modes' widths. Of the heat in those grains, tunnelling aside, half is carried below 94 cm⁻¹ and nine tenths below 496, and the lowest three branches carry 55%. With tunnelling, the conductivity within such a grain is 1.47 W/(m K) along a, 1.35 along b and 1.17 along c. Tunnelling isn't calculated again for the mean values without four-phonon scattering and with one isotope of each element, but is held at 1.1 W/(m K).", "By the fitted force constants, the lowest optical mode at Γ is 60 cm⁻¹, with 86% of its kinetic energy on O (40% on O4 and 39% on O1); and the lowest mode of the waves that double the cell, at q = (1/2, 1/2, 1/2), is 53 cm⁻¹, with 81% of its kinetic energy on O (39% on O1 and 34% on O4) and 13% on Zr. A mode can be low because its atoms are heavy, so these shares needn't show which atom is held most loosely.", "At 600 K its phonons are strongly damped. Heat then also shifts their frequencies, which is left out, and can change the value by a third or more.", "A separate calculation of its harmonic spectrum, by frozen waves, found no imaginary mode at its own wavevectors."]}, "run_times": {"this_property": ["Drawing of randomly displaced supercells: 3 s on 4 vCPUs (AMD EPYC).", "r²SCAN single point, 72 runs: from 6 s (90 atoms, 4 k-points) to 22 s (150 atoms, 6 k-points) on 16 vCPUs, summing to 14 min.", "r²SCAN single point, 2 runs (90 atoms, 2 k-points): 14 to 15 s each on 4 vCPUs (AMD EPYC).", "r²SCAN DFPT permittivity and Born charges with their ground state (30 atoms, 36 k-points, further k-points of its own for the field's response): 16 s on 16 vCPUs (AMD EPYC).", "phono3py and FourPhonon, phonon Boltzmann transport with three-phonon scattering and randomly sampled four-phonon processes, after a fit of force constants to given forces (30 atoms, 126 three-phonon q-points): 11 min on 16 vCPUs (Intel Xeon).", "Together these used 6.9 vCPU-hours."]}}